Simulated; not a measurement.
{"formula": "MgZnPdO4", "space_group": "Imma", "property": "band gap under pressure", "method": {"name": "r²SCAN, from cells of slightly less and more volume with the shape and atoms relaxed, at 0 K", "program": "dft", "known_error": "In our tests of r²SCAN on nine mostly stiff crystals without moments, the gap's dE/d ln V was on average 1.0 eV from the measured one and its dE/dP 7 meV per GPa, though a soft crystal's error per GPa can be many times that."}, "notes": ["The remaining notes are on the crystal's structure and ground state.", "The gap of an oxide of Zn, Cd, In or tetravalent Sn in r²SCAN is often half the real one."], "structure": {"cell": {"a": 5.909, "b": 6.044, "c": 8.466}, "sites": [["Mg", "4c", 0.25, 0.25, 0.25], ["Zn", "4e", 0, 0.25, 0.6468], ["Pd", "4a", 0, 0, 0], ["O", "8h", 0, 0.0209, 0.2368], ["O", "8i", 0.2274, 0.25, 0.0026]], "relaxed_in": "r²SCAN", "starting_structure": "a calculated one from the Alexandria database"}, "values": {"gap_slope_with_pressure_meV_per_GPa": 6.8, "gap_slope_with_log_volume_eV": -1.09, "least_direct_gap_slope_with_log_volume_eV": -1.09, "hydrostatic_bulk_modulus_GPa": 159}, "ground_state": {"method": "r²SCAN", "program": "dft", "energy_above_hull_meV_per_atom": 0, "band_gap_eV": 1.06, "magnetic_order": "none"}, "notes_on_the_results": {"notes": ["With 2% less and more volume (steps of 0.02 in ln V), and the shape and atoms relaxed, the pressure changes by +3.35 and −3.03 GPa, which is a bulk modulus of 159 GPa. Each 1% of volume changes a by 0.40%, b by 0.24% and c by 0.36%.", "The r²SCAN gap changes by +23 meV when squeezed and by −20 meV when stretched, so dE/d ln V is −1.09 eV and dE/dP is 6.8 meV per GPa.", "The gap stays direct, so the least direct gap has nearly the same slope."]}, "run_times": {"this_property": ["r²SCAN relaxation in a fixed cell, 6 runs (14 atoms, 288 k-points): from 9 s (1 step) to 14 s (4 steps) on 16 vCPUs (AMD EPYC), summing to 72 s.", "r²SCAN single point with band energies, 3 runs (14 atoms, 4×4×4 k-mesh, bands at 55 k-points): 12 to 16 s each on 4 vCPUs (AMD EPYC), summing to 41 s.", "Together these used 22 vCPU-minutes."]}}